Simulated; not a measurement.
{"formula": "Ti2CoIr", "space_group": "Fm-3m", "property": "relaxed structure and formation energy", "method": {"name": "r²SCAN", "program": "dft", "known_error": "On magnetic metals in our tests, it missed measured formation enthalpies by 0.08 eV per atom and volumes by 2% on average. Its competing phases and elements may have used any of our builds. Put on one zero, their energies agreed within 0.13 meV per atom in nine of ten, but about one magnetic run in fifty ended in another state."}, "notes": ["A learned potential took the relaxation's first steps, and DFT finished it. No distortion of lower symmetry was looked for, except any that an order of spins or orbitals brings, so the crystal may be unstable against one.", "The values with spin–orbit coupling rest on a further run, with no atom moved and the spins started along c. All the others leave it out.", "The hull is built from a list of measured and predicted phases of these elements, in the same method. Most of those were relaxed by a learned potential and then loosely by DFT, which in a few left the potential's cell as it was.", "In our tests the cohesive energies of 22 transition metals missed by 0.4 eV per atom on average, and a compound carries its elements' errors in proportion.", "The states at the Fermi level are averaged over about 0.1 eV.", "The formation energy is relative to ω-Ti (lower in r²SCAN than its usual form), ferromagnetic fcc Co (lower in r²SCAN than its usual form) and fcc Ir.", "Our list of phases has no other structure of this formula, so none was compared.", "The relaxed crystal is itself among the listed phases, one from the Materials Project.", "r²SCAN puts the magnetic metals Cr, Fe and Co too low in energy beside many of their compounds, so one that has been made can seem unstable, most of all where that element is among its competing phases. In our tests, the formation energies of CoSb, Co₂P, Zr₂Co, HfCo₂, FeGe, FeSi and Cr₃Si lay about 0.1 to 0.2 eV per atom above measured ones, but those of Pt's alloys with Cr or Fe (CrPt₃, FePt, FePt₃ and Fe₃Pt) lay about as far below.", "r²SCAN can give a metal moments that are too large, or that the real one lacks, and can choose the wrong order."], "structure": {"cell": {"a": 6.107}, "sites": [["Ti", "8c", 0.25, 0.25, 0.25], ["Co", "4a", 0, 0, 0], ["Ir", "4b", 0.5, 0.5, 0.5]], "relaxed_in": "r²SCAN", "before_relaxation": {"source": "a calculated one from the Materials Project", "space_group": "Fm-3m", "cell": {"a": 6.112}, "sites": [["Ti", "8c", 0.25, 0.25, 0.25], ["Co", "4a", 0, 0, 0], ["Ir", "4b", 0.5, 0.5, 0.5]]}}, "values": {"formation_energy_eV_per_atom": -0.734, "energy_above_hull_meV_per_atom": 0, "cohesive_energy_eV_per_atom": 6.04, "band_gap_eV": 0.0, "states_at_fermi_level_per_eV_per_atom": 0.58, "unenhanced_sommerfeld_coefficient_mJ_per_K2_per_mol_of_atoms": 1.37, "density_g_per_cm3": 10.12, "volume_Å3_per_atom": 14.24, "magnetic_order": "ferromagnetic", "kind_of_order_is_decided_in_this_method": true, "net_moment_μB_per_formula_unit": 1.69, "formation_energy_with_spin_orbit_eV_per_atom": -0.736, "band_gap_with_spin_orbit_eV": 0.0, "states_at_fermi_level_with_spin_orbit_per_eV_per_atom": 0.58, "dimensions_of_bonding": 3, "is_polar": false, "nearest_neighbours_Å": {"Ti–Co": 2.64, "Ti–Ir": 2.64}, "neighbours": {"Ti": "4 Co at 2.64 Å, 4 Ir at 2.64 Å and 6 Ti at 3.05 Å", "Co": "8 Ti at 2.64 Å and 6 Ir at 3.05 Å", "Ir": "8 Ti at 2.64 Å and 6 Co at 3.05 Å"}, "lowest_mixture_of_other_formulas": [{"formula": "TiCo", "space_group": "Pm-3m", "share_of_atoms": 0.5, "formation_energy_eV_per_atom": -0.408, "structure_is_from": "the Materials Project"}, {"formula": "TiIr", "space_group": "Cmmm", "share_of_atoms": 0.5, "formation_energy_eV_per_atom": -0.957, "structure_is_from": "OQMD"}], "energy_above_that_mixture_meV_per_atom": -51}, "run_times": {"relaxation_and_ground_state": ["The learned potential PET-OMat, first guess at the structure, which DFT may not use (4 atoms): 15 s on 4 vCPUs (Intel Xeon).", "r²SCAN single point, 7 runs: from 4 s (4 atoms, 8×8×8 k-mesh, light settings) to 23 s (16 atoms, 128 k-points, spin-polarised, light settings) on 4 vCPUs (AMD EPYC), summing to 75 s.", "r²SCAN single point, 2 runs (spin-polarised): 11 s (8 atoms, 864 k-points) and 38 s (16 atoms, 1,024 k-points) on 16 vCPUs (AMD EPYC).", "r²SCAN relaxation (4 atoms, 9×9×9 k-mesh, spin-polarised, 5 steps): 5 s on 4 vCPUs (AMD EPYC).", "r²SCAN relaxation (4 atoms, 16×16×16 k-mesh, spin-polarised, 4 steps): 9 s on 16 vCPUs (AMD EPYC).", "r²SCAN single point with band energies (4 atoms, 16×16×16 k-mesh, bands at 132 k-points, spin-polarised): 13 s on 4 vCPUs (AMD EPYC).", "r²SCAN single point with density of states (4 atoms, 13×13×13 k-mesh, spin-polarised): 12 s on 4 vCPUs (AMD EPYC).", "r²SCAN+SOC single point with density of states (4 atoms, 13×13×13 k-mesh): 11 s on 16 vCPUs (AMD EPYC).", "Together these used 26 vCPU-minutes."]}}